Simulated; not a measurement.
{"series": "Ti(CH3NCH2)(N(CH3)2)3*, on the clean faces of conductors", "what_changes": "the face", "about": "These values are gathered from the members' own records, and the series may have further members that aren't given here. A pair of members is compared in the methods that have both. The methods disagree on it if two put it in opposite orders, each by more than any stated margin, and it's otherwise too close to tell if one is within that margin. Signs are counted likewise. A percentage is null where the mean size is within the margin. Agreement between methods doesn't show that they're right.", "quantities": [{"quantity": "the energy of Ti(solid) + 8 CH4(g) + 4 NH3(g) → Ti(CH3NCH2)(N(CH3)2)3* + 10.5 H2(g), in eV", "methods_and_checks": ["Plane-wave PAW DFT. rev-vdW-DF2 made the structures and vibrations, from starts that learned potentials proposed, and r²SCAN+rVV10, optB88-vdW and RPBE are single points on those structures. optB88-vdW is close kin to rev-vdW-DF2, so their agreement shows little, and RPBE has no dispersion, so it binds large fragments too weakly. A star marks what is adsorbed. Each fragment is alone in its cell on a clean face, where a film that grows is crowded and rough. Energies are electronic, with no zero-point energy unless they say so. Against 9 binding energies of H, O and small molecules on Ru, Rh and Ir, derived from measurements, the mean absolute error was 0.33 eV (29% of the mean size) in rev-vdW-DF2, 0.49 (43%) in r²SCAN+rVV10, 0.33 (29%) in optB88-vdW and 0.29 (25%) in RPBE. In rev-vdW-DF2, all of them were too strong. RPBE's error is mostly that of NH₃ and two alkanes, which it binds too weakly or not at all. In rev-vdW-DF2, 7 differences between them of over 0.2 eV (0.61 on average) were 25% off, and 100% had the right sign. So rev-vdW-DF2 missed our pass mark (0.2 eV and 25%, with differences under 50% off and 85% right in sign). Trends between faces are barely tested. No measured case had a halogen, a precursor or a large ligand, or was on Mo or a compound. In all 26 whole reactions that were checked against tabulated enthalpies (of metal halides, carbonyls and RuO₄), all four methods put the way from the gaseous precursor to the film too far uphill, by a mean 1.6 to 1.9 eV a molecule (47% to 57% of the mean size). Their spread doesn't show this error, and how it's shared among the steps is unknown."], "members": [{"member": "Al₃Ti(110)", "rev-vdW-DF2": 4.54, "r²SCAN+rVV10": 5.31, "optB88-vdW": 4.08, "RPBE": 8.66}, {"member": "C49-TiSi₂(021)", "rev-vdW-DF2": 3.8, "r²SCAN+rVV10": 4.33, "optB88-vdW": 3.45, "RPBE": 8.37}, {"member": "C54-TiSi₂(111)", "rev-vdW-DF2": 4.51, "r²SCAN+rVV10": 5.3, "optB88-vdW": 4.03, "RPBE": 8.7}, {"member": "C54-TiSi₂(131)", "rev-vdW-DF2": 2.87, "r²SCAN+rVV10": 3.55, "optB88-vdW": 2.49, "RPBE": 7.75}, {"member": "TiSi(210)", "rev-vdW-DF2": 4.15, "r²SCAN+rVV10": 4.95, "optB88-vdW": 3.81, "RPBE": 9.13}, {"member": "Ti₅Si₃(0001)", "note": "It has no spin in r²SCAN+rVV10, which would make the slab a stronger magnet. Its energy includes rev-vdW-DF2's change with spin less the clean slab's, of -0.02 eV. It had the program's warning on its electronic state: unconfirmed state. In DFT 2 of its 4 starts didn't stay whole, and the lowest of those became Ti(N(CH3)2)3* + CH3NCH2*, so this minimum may be a high and short-lived one, whose energy is no guide to how strongly the face binds it.", "rev-vdW-DF2": 2.76, "r²SCAN+rVV10": 3.41, "optB88-vdW": 2.39, "RPBE": 7.5}, {"member": "γ-TiAl(110)", "rev-vdW-DF2": 4.41, "r²SCAN+rVV10": 5.1, "optB88-vdW": 4.02, "RPBE": 8.98}], "agreement": {"margin": 0.05, "all methods but RPBE": {"on_each_member's_sign": {"agree": 7, "disagree": 0}, "on_each_pair's_order": {"agree": 19, "disagree": 0, "too_close_to_tell": 2}}, "all methods": {"on_each_member's_sign": {"agree": 7, "disagree": 0}, "on_each_pair's_order": {"agree": 15, "disagree": 5, "too_close_to_tell": 1}}, "r²SCAN+rVV10 against rev-vdW-DF2": {"on_each_member's_sign": {"agree": 7, "disagree": 0}, "on_each_pair's_order": {"agree": 20, "disagree": 0, "too_close_to_tell": 1}, "mean_difference": 0.701, "mean_absolute_difference_as_percent_of_the_mean_size": 18.2, "mean_absolute_difference_in_changes_between_members_as_percent_of_their_mean_size": 12.8}, "optB88-vdW against rev-vdW-DF2": {"on_each_member's_sign": {"agree": 7, "disagree": 0}, "on_each_pair's_order": {"agree": 19, "disagree": 0, "too_close_to_tell": 2}, "mean_difference": -0.396, "mean_absolute_difference_as_percent_of_the_mean_size": 10.2, "mean_absolute_difference_in_changes_between_members_as_percent_of_their_mean_size": 7.2}, "RPBE against rev-vdW-DF2": {"on_each_member's_sign": {"agree": 7, "disagree": 0}, "on_each_pair's_order": {"agree": 15, "disagree": 5, "too_close_to_tell": 1}, "mean_difference": 4.58, "mean_absolute_difference_as_percent_of_the_mean_size": 118.5, "mean_absolute_difference_in_changes_between_members_as_percent_of_their_mean_size": 44.7}}}]}